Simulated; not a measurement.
{"formula": "ScVO4", "space_group": "I4_1/a", "property": "point defect", "of": {"defect": "interstitial V"}, "method": {"name": "r²SCAN supercell at one k-point, searched from several starting structures in PBEsol, relaxed in VASP, given its energies by single points in our DFT code, corrected for its size, and set against HSE06's band edges", "program": "VASP 6.6.1 for the supercells' structures, with our DFT code for their energies, our DFT code for the band edges and the permittivity, and pydefect 0.10.1 for the correction", "known_error": "This sort of defect wasn't checked systematically, but donors' levels deeper than 0.1 eV were 0.4 eV from measured ones on average, and anion vacancies' 0.6 eV; formation energies were 0.5 eV off for Schottky and Frenkel pairs, nearly all in halides, and a like calculation of neutral oxygen vacancies was 0.8 eV off. All those tests but the oxygen vacancies' had VASP's energies for the supercells, and not our DFT code's. The cells weren't relaxed again in our DFT code, which would usually change the energies only slightly. A capture's relaxation and emission peak are more sensitive to that."}, "notes": ["Charges from +5 to +1 were calculated, in a supercell of 96 atoms whose images lie 9.7 Å apart. There, at one mean-value k-point, away from Γ, VASP relaxed 26 defect structures with PBEsol, and then, with r²SCAN, the best at each charge that the defect held. A relaxation stops, often at its first step in the second functional, once it is predicted to gain under 4 meV more in the first or 8 meV in the second, and that gain is counted. One that runs out of steps may have up to 50 meV left. The size correction (after Kumagai and Oba) uses a static permittivity of 16 to 25 by axis.", "The remaining notes are on the crystal's structure and ground state.", "In our tests on thirteen oxides of pentavalent V, the gap in r²SCAN was from 13% narrower than the measured one to 30% wider, and more often wider."], "caution": "Some of these results are doubtful; see the notes after them.", "structure": {"origin_choice": 2, "cell": {"a": 4.851, "c": 10.621}, "sites": [["Sc", "4a", 0, 0.25, 0.125], ["V", "4b", 0, 0.25, 0.625], ["O", "16f", 0.1617, 0.0111, 0.2928]], "relaxed_in": "r²SCAN", "starting_structure": "a calculated one from the Open Quantum Materials Database"}, "values": {"host_band_gap_eV": 3.98, "stable_charges": [5, 3, 2, 1, 0], "further_charges_may_be_stable": true, "transition_levels": [{"charges": "+5/+3", "above_valence_band_eV": 1.83, "below_conduction_band_eV": 2.15}, {"charges": "+3/+2", "above_valence_band_eV": 2.31, "below_conduction_band_eV": 1.67}, {"charges": "+2/+1", "above_valence_band_eV": 2.69, "below_conduction_band_eV": 1.28}, {"charges": "+1/0", "above_valence_band_eV": null, "below_conduction_band_eV": null}], "formation_energy_with_fermi_level_at_valence_band_top_eV": {"+5": -9.21, "+4": -7.3, "+3": -5.56, "+2": -3.25, "+1": -0.56, "0": null}, "formation_energy_with_fermi_level_in_mid_gap_eV": 0.41, "growth_for_these_energies": {"favours_the_defect": "most", "chemical_potentials_from_elements_at_0_K_eV": {"V": -3.44}, "in_equilibrium_with": ["solid Sc₂O₃ from the Materials Project", "solid V₅O₉"]}, "opposite_growth": {"chemical_potentials_from_elements_at_0_K_eV": {"V": -6.29}, "in_equilibrium_with": ["O₂ gas at 1000 K and 1 bar", "solid Sc₂O₃ from the Materials Project"], "adds_to_formation_energy_eV": 2.85}, "unpaired_electrons": {"+5": 0, "+3": 2, "+2": 1, "+1": 2}, "capture_of_a_carrier": {"charge_before": 5, "captures": "electron", "zero_phonon_line_eV": 2.07, "relaxation_energy_eV": null, "mean_phonon_energy_meV": null, "huang_rhys_factor": null, "classical_barrier_to_nonradiative_capture_eV": null, "emission_peak_if_radiative_eV": null, "emission_width_at_300_K_eV": null}}, "ground_state": {"method": "r²SCAN", "program": "our DFT code", "energy_above_hull_meV_per_atom": 24, "magnetic_order": "none"}, "notes_on_the_results": {"notes": ["Aligned by the mean electrostatic potential, HSE06's valence-band top lies 0.66 eV below r²SCAN's, and its conduction-band bottom 0.58 eV above r²SCAN's, whose gap is 2.74 eV with the supercell's settings. Unless it is said below, a deep level stays put while those edges move, so its depth changes by that edge's shift.", "The formation energies and levels are from single points in our DFT code with r²SCAN, at the same k-point, on the structures that VASP relaxed: the perfect cell's and the defect's at charges of +5, +4, +3, +2 and +1. The elements' energies are our DFT code's too, as the chemical potentials are. The structures, the spins, the orbitals that decide which states count, the band masses and the relaxation that follows a capture are VASP's. So are r²SCAN's own gap and band edges above, and the energy by which the perfect crystal traps a carrier, which therefore compares only roughly with the energies here.", "The level (+5/+3) takes more than one electron at once, but there the charge +4 lies 0.08 eV higher, so near that a negative U isn't shown. The level (+1/0) isn't given: a further electron may well be held like the one before it, but this method can't show how deeply. It isn't known whether the defect can turn negative.", "At a charge of +3, with two unpaired electrons and 80% of the atoms' spin on two V, it has 6 O at 1.80 to 2.03 Å. At a charge of +2, with one unpaired electron and 86% of the atoms' spin on three V, it has 6 O at 1.86 to 2.01 Å. At a charge of +1, with two unpaired electrons and 75% of the atoms' spin on three V, it has 6 O at 1.86 to 2.00 Å. At a charge of +5, it has 4 O at 1.69 to 1.94 Å, and one V atom has moved 1.6 Å away from it.", "From its element at 0 K, whatever else that would form, it costs 3.44 eV less.", "At a charge of +5 the defect can capture an electron from the conduction-band bottom, which frees 2.07 eV. The energy that the atoms then give to phonons is uncertain, since before they move the captured carrier may lie partly in a band, so it isn't given, and nor is what follows from it. Any error in HSE06's gap passes into these energies. This capture is at the level (+5/+4), 1.91 eV above the valence-band top and 2.07 eV below the conduction-band bottom. That isn't among the levels above, since the state at a charge of +4 misses being stable by 0.08 eV where it comes nearest. In that state, with one unpaired electron and 82% of the atoms' spin on two V, it has 6 O at 1.80 to 1.94 Å. Transitions within V's own d or f shells weren't calculated. The electron is taken from its band's edge, though by this method it first traps itself in this crystal, by 0.53 eV, which would lower the zero-phonon line by as much.", "Where V has a partly filled d or f shell, its levels are less sure, since r²SCAN misplaces such a shell. At a charge of +5 the correction for the cell's size is 2.0 eV. It takes the charge as a point, and hasn't been tested here at so high a charge, so what rests on that state is less sure than usual.", "These numbers aren't settled, and are only for information. With the Fermi level at the valence-band top, the formation energy came out at 3.31 eV or less at a charge of 0. A bound isn't a run's energy, but that of the next charge with a weakly bound carrier added.", "O₂ is taken as no richer than at 1000 K and 1 bar, and all else is at 0 K. With the Fermi level less than 1.85 eV above the valence-band top its energy is below zero, so it would form until it had pushed the Fermi level back.", "The size correction reaches 2.0 eV, so the energy at a charge of +5 and +4 is less sure. Only its likeliest places were calculated, so a lower one may have been missed. Only the nearest neighbours are listed, so longer bonds may be left out. In such a compound of V, HSE06's gap may be too wide as well as too narrow, and the levels' depths err with it. The edges' error also passes into the formation energies of charged states, and of those with a shallow or localised carrier.", "The remaining notes are on the crystal's structure and ground state.", "The crystal lies 24 meV per atom above another structure of this formula, a measured one (COD 4501809) in space group I4_1/amd."]}, "run_times": {"this_property": ["Our DFT code, r²SCAN single point, 7 runs: from 4 s (12 atoms, 75 k-points) to 2.2 min (97 atoms, 1 k-point, spin-polarised, charged cell) on 4 vCPUs, summing to 9.3 min.", "Our DFT code, HSE06 single point with band energies (12 atoms, 75 k-points, bands at 1 k-point): 24 s on 16 vCPUs (AMD EPYC).", "Our DFT code, r²SCAN single point with band energies (12 atoms, 147 k-points, bands at 4 k-points): 6 s on 4 vCPUs (AMD EPYC).", "Our DFT code, r²SCAN DFPT Γ-point phonons, permittivity and Born charges with their ground state (12 atoms, 128 k-points, further k-points of its own for the field's response): 15 s on 16 vCPUs (AMD EPYC).", "pydefect, finite-size charge corrections, 37 runs: 2 to 4 s each on 4 vCPUs (AMD EPYC), summing to 1.8 min.", "Its runs, timed or not, include those on the perfect crystal, and any on an element, but not those behind its hull of competing phases."]}}